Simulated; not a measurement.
{"title": "HF breaking the Si–Si back bond of (*GeH)(*Si)₂Si(OH), with H₂O as the proton's relay, on Si₀.₅Ge₀.₅(100), with OH on each dimer's Si and H on its Ge, on alternate sides of the row, at site 6", "sort": "cleavage of a back bond", "process": "chemical etching, by neutral molecules or atoms in a vacuum, with no ions, light or solvent", "equation": "(*GeH)(*Si)₂Si(OH) + HF(g) + H₂O(g) → (*GeH)(*Si)SiF(OH) + *SiH + H₂O(g)", "notation": "A star marks an atom that is bound to the rest of the solid, a dot a dangling bond, and (g) one molecule or atom in the gas.", "surface": "Si₀.₅Ge₀.₅(100), with OH on each dimer's Si and H on its Ge, on alternate sides of the row.", "molecules": ["HF, hydrogen fluoride", "H₂O, water"], "series": [{"series": "A molecule breaks one of a surface atom's bonds (the proton's relay: H₂O; the surface: Si₀.₅Ge₀.₅(100), with OH on each dimer's Si and H on its Ge, on alternate sides of the row; the site: 6; the bond: to *Si (a back bond); the atom's end groups: (OH); the atom's bonds to the solid: 3)", "what_changes": "the etchant", "here": "HF"}, {"series": "A molecule breaks one of a surface atom's bonds (the etchant: HF; the surface: Si₀.₅Ge₀.₅(100), with OH on each dimer's Si and H on its Ge, on alternate sides of the row; the site: 6; the bond: to *Si (a back bond); the atom's end groups: (OH); the atom's bonds to the solid: 3)", "what_changes": "the proton's relay", "here": "H₂O"}, {"series": "A molecule breaks one of a surface atom's bonds (the etchant: HF; the proton's relay: H₂O; the surface: Si₀.₅Ge₀.₅(100), with OH on each dimer's Si and H on its Ge, on alternate sides of the row; the site: 6; the atom's end groups: (OH); the atom's bonds to the solid: 3; the kind of bond: one to the solid)", "what_changes": "the bond", "here": "to *Si (a back bond)"}, {"series": "A molecule breaks one of a surface atom's bonds (the etchant: HF; the proton's relay: H₂O; the atom's end groups: (OH); the atom's bonds to the solid: 3; the kind of bond: one to the solid)", "what_changes": "the surface and its site, and where an atom has unlike bonds the one that breaks", "here": "Si₀.₅Ge₀.₅(100), with OH on each dimer's Si and H on its Ge, on alternate sides of the row; site 6; (*GeH)(*Si)₂Si(OH); bond to *Si (a back bond)"}], "method": {"slab": "The slab was cut from the bulk crystal, with 7 atomic layers and an H-capped back. The lowest 2 layers and their H are held. The best arrangements from annealing with the learned potential PET-MAD-S were at most 0.01 eV lower in DFT. For this record DFT relaxed all but the 32 held atoms of the slab's 84 (Ge₂₈Si₂₈H₂₄O₄), in a periodic cell of 11.07 by 11.07 Å at 90° (1.22 nm²) that is 27.5 Å high. The cell's sides and the held atoms' places were set beforehand, with our DFT code, another plane-wave PAW code.", "dft": "Plane-wave PAW DFT in VASP 6.6.1, with a cutoff of 500 eV, a 2×2 mesh of k-points shifted from Γ by 0.5 and 0.5 of a step, Gaussian smearing of 0.01 eV and a dipole correction. Each gas is one molecule in a box, at the same cutoff. The PAW datasets are VASP's F_GW_new, Ge_GW, H_GW, O_GW_new and Si, whose projectors are applied in real space on slabs. Structures were converged on r²SCAN+rVV10's own forces, to 0.03 eV/Å unless a doubt says otherwise, by our optimiser, in which a learned potential only chooses the next point. Each energy is then a single point from a fresh start, with its total moment held at a whole number. Where a closed shell on a slab had orbitals that polarise easily, or a narrow gap, a start with opposed moments was tried too, and a triplet if that won, if the gap was narrow or, in r²SCAN+rVV10, if one atom had filled and empty levels close together. A molecule with a small gap was tried at other total moments. Other methods began from r²SCAN+rVV10's moments, and on a slab kept an open shell's total. The lowest state is given, and that search can miss a lower one. The values in HSE06-D3(BJ), rev-vdW-DF2 and RPBE are such single points on r²SCAN+rVV10's structures, and not those methods' own minima or saddles. RPBE has no dispersion term, so can put a state that dispersion binds, as it does a large adsorbed molecule, far too high. Short launches in RPBE start each run, seed its spins, and print the charges of r²SCAN+rVV10's orbitals, which they then hold still. Their energies and forces, of which VASP can warn, aren't used. HSE06's exact exchange is on VASP's coarser grid (PRECFOCK = Fast), which by an estimate puts about 1% of such cases off by 0.02 to 0.05 eV, or over 10% of a small value.", "search": "Paths were searched with the potential PET-MAD (PET-MAD-S 1.6, learned from r²SCAN without spin), with D3(BJ) added. From 2 choices of reacting atoms it relaxed 172 poses with the bonds half made, tried to climb from 22 of them to saddles, and drove the bonds from 16 other starts, and found 3 paths, repeats included. 3 of the lowest paths were then tried in DFT. The record gives one that runs downhill from the gas if there is one, and otherwise the lowest, preferring those without side reactions. Each saddle has a negative curvature in DFT, and was followed down on both sides. A lower path, or another reaction altogether, may exist. Any barrier between the gas and the path's start wasn't searched for in DFT. Beside those counts, a second search from 35 new starts, with another learned potential, offered DFT one further path. The lowest product was also sought by a second search, from new starts. Adsorbed forms were then sought again, by 236 relaxations on PET-MAD, this time also keeping those in which a proton passes to a base. DFT relaxed none of the new forms.", "clusters": "A value “on a cluster” is the slab's in HSE06-D3(BJ), plus the named method's less HSE06-D3(BJ)'s on H21FGe5O2Si5, which is cut from each structure around the reacting atoms, with H on its 15 cut bonds. A gas is its own cluster. Those runs are PySCF's, all-electron and scalar-relativistic (X2C), with density fitting and no counterpoise correction. The functionals are in x2c-TZVPPall with added diffuse functions, and the VV10 and rVV10 terms are evaluated on densities that were converged without them. Whatever the cluster leaves out, such as most of a molecule's binding by dispersion, stays the hybrid's. As a test of the cut, the change from r²SCAN+rVV10 to HSE06-D3(BJ) in the barrier differs by 0.02 eV between cluster and slab, or 1% of that value. In six steps of deposition, ωB97M-V's values on a cluster lay a mean 0.07 eV (6%) from its values on the whole slab in our DFT code, mostly binding more, and 0.19 eV (25%) for one adsorption.", "zero_point_terms": "They are harmonic, from the vibrations of 16 atoms at and around the reacting bonds, with all the others held. DFT's are from central differences of 0.03 Å, which soften the turning of an X–H, so that a free H₂'s or HF's reads up to about 200i cm⁻¹. "}, "known_errors": ["Where 17 saddles from the same search were set against experiments, mostly for small molecules on silicon and metals, r²SCAN+rVV10's energy from the gas was off by 0.38 eV on average (70% of their mean size), and too low in 16. Against seven measured activation energies of eliminations from silanes, halodisilanes and germanes in the gas, r²SCAN+rVV10 with zero-point terms was off by 0.18 eV on average (8%), and missed our mark on the changes between like reactions (0.28 eV off, or about 100% of their mean size). On those molecules ωB97M-V (7%) and CCSD(T) (5%) met our marks. The highest step of one atom's removal didn't predict the measured activation energies of eight whole etches of Si and SiO₂, and missed our mark. Three of those, all by halogens or their atoms, had a stage for which no path to a stable product was found, and the other five were off by 0.8 eV on average (about 80%). These checks, and any counts of repeated searches, are from calculations in our DFT code, another code. The quickest 26 of 28 steps that were searched afresh in both codes had the same sort of outcome, though in one a search found only a part of the path. Their r²SCAN+rVV10 barriers and other energies differed by a mean 0.018 eV (under 2%), and by at most 0.05 eV but for two reaction energies (0.13 and 0.28 eV), whose searches probably found different products. The other 2 weren't compared.", "In a random 44 steps with a whole barrier, a harder search from another seed moved that by a mean 0.04 eV (3%), and lowered no highest saddle by over 0.05 eV, but in two it found only a barrier 0.3 or 0.5 eV (5 or 48%) higher. Of eight with a partial or stray path, it lowered one by 1.05 eV (75% of those barriers' mean). Of 11 with no barrier, it gave a saddle in one. ", "Energies are electronic ones, extrapolated to no smearing, with no zero-point, thermal or entropy terms and no spin–orbit coupling. They hold for this slab and coverage, and the slab's size wasn't varied for this case.", "A lower adsorbed form may still lie nearby. "], "doubts": ["The alloy is one random arrangement, with each layer half Ge and every dimer Si–Ge, whereas Ge gathers at a real face.", "Some of these results are doubtful; see the notes after them."], "reacting_bonds": {"mechanism_searched": "The reacting Si atom gains F, and the Si atom from which it parts gains H. The proton goes by way of H₂O, which takes it and gives up one of its own.", "site_and_mechanism": "by a relay", "bonds_to_form": ["Si55–F85", "O87–H86", "Si47–H88"], "bonds_to_break": ["F85–H86", "O87–H88", "Si55–Si47"]}, "outcome": "Two saddles were found on the path.", "values": [{"quantity": "barrier", "definition": "The energy of saddle 2 less that of the adsorbed complex. It's the path's largest rise from a minimum to a later saddle. The path itself starts 0.10 eV above the latter, and no barrier between those two was calculated. Each method takes its own largest such value, among the sound states that it calculated, so in HSE06-D3(BJ) and ωB97M-V on a cluster it's from the adsorbed complex to saddle 1.", "eV": {"r²SCAN+rVV10": 1.49, "HSE06-D3(BJ)": 1.71, "rev-vdW-DF2": 1.47, "RPBE": 1.78, "ωB97M-V on a cluster": 1.75}, "agreement": "The slab's 3 methods with dispersion span 0.24 eV, or 16% of r²SCAN+rVV10's value.", "zero_point_term_to_add_eV": {"r²SCAN+rVV10": -0.13}}, {"quantity": "saddle's energy from the gas", "definition": "The energy of saddle 2 less that of the reactants apart. It's negative where the saddle lies below the gas's level. Each method takes its own largest such value, among the sound states that it calculated, so in HSE06-D3(BJ) and ωB97M-V on a cluster it's from the reactants apart to saddle 1.", "eV": {"r²SCAN+rVV10": 0.15, "HSE06-D3(BJ)": 0.49, "rev-vdW-DF2": 0.22, "RPBE": 1.16, "ωB97M-V on a cluster": 0.55}, "agreement": "The slab's 3 methods with dispersion agree on the sign, and span 0.34 eV, or 227% of r²SCAN+rVV10's value. RPBE, without dispersion, has the same sign as r²SCAN+rVV10.", "zero_point_term_to_add_eV": {"r²SCAN+rVV10": 0.06}}, {"quantity": "reverse barrier", "definition": "The energy of saddle 2 less that of the path's end. It's the largest such rise on the way back from the path's end. Each method takes its own largest such value, among the sound states that it calculated, so in HSE06-D3(BJ) and ωB97M-V on a cluster it's from the path's end to saddle 1.", "eV": {"r²SCAN+rVV10": 1.47, "HSE06-D3(BJ)": 1.52, "rev-vdW-DF2": 1.29, "RPBE": 1.32, "ωB97M-V on a cluster": 1.86}, "agreement": "The slab's 3 methods with dispersion span 0.23 eV, or 16% of r²SCAN+rVV10's value.", "zero_point_term_to_add_eV": {"r²SCAN+rVV10": -0.06}}, {"quantity": "largest rise", "definition": "Each method's own largest rise from one state to a later one, between the reactants and the products, among the states that it calculated. In r²SCAN+rVV10 it's from the adsorbed complex to saddle 2.", "eV": {"r²SCAN+rVV10": 1.49, "HSE06-D3(BJ)": 1.71, "rev-vdW-DF2": 1.47, "RPBE": 1.78, "ωB97M-V on a cluster": 1.75}, "agreement": "The slab's 3 methods with dispersion span 0.24 eV, or 16% of r²SCAN+rVV10's value.", "zero_point_term_to_add_eV": {"r²SCAN+rVV10": -0.13}}, {"quantity": "adsorption energy", "definition": "The energy of the adsorbed complex less that of the reactants apart. It's negative where the gas binds, before it reacts. Only places near the reacting sites were searched.", "eV": {"r²SCAN+rVV10": -1.34, "HSE06-D3(BJ)": -1.22, "rev-vdW-DF2": -1.25, "RPBE": -0.62, "ωB97M-V on a cluster": -1.2}, "agreement": "The slab's 3 methods with dispersion agree on the sign, and span 0.12 eV, or 9% of r²SCAN+rVV10's value. RPBE, without dispersion, has the same sign as r²SCAN+rVV10.", "zero_point_term_to_add_eV": {"r²SCAN+rVV10": 0.19}}, {"quantity": "reaction energy", "definition": "The energy of the products apart less that of the reactants apart. It's negative where the step releases energy. The surface after was relaxed from this path's end, and may not be in its lowest form.", "eV": {"r²SCAN+rVV10": -0.83, "HSE06-D3(BJ)": -0.6, "rev-vdW-DF2": -0.63, "RPBE": -0.19, "ωB97M-V on a cluster": -0.84}, "agreement": "The slab's 3 methods with dispersion agree on the sign, and span 0.23 eV, or 28% of r²SCAN+rVV10's value. RPBE, without dispersion, has the same sign as r²SCAN+rVV10.", "zero_point_term_to_add_eV": {"r²SCAN+rVV10": 0.03}}, {"quantity": "reaction energy to the lowest product found", "definition": "The same equation's energy, to the lowest product of a separate search over sites and conformers, which a learned potential proposed and DFT relaxed. No path to that product was calculated. This case's series take this value. Its route or site: by a relay. In it Si48 is bonded to H88, Si35, Si40 and Ge56; Si55 is bonded to F85, O82, Si47 and Ge54; F85 is bonded to Si55; H88 is bonded to Si48.", "eV": {"r²SCAN+rVV10": -1.04, "HSE06-D3(BJ)": -0.81, "rev-vdW-DF2": -0.91, "RPBE": -0.48}, "agreement": "The slab's 3 methods with dispersion agree on the sign, and span 0.23 eV, or 22% of r²SCAN+rVV10's value. RPBE, without dispersion, has the same sign as r²SCAN+rVV10."}, {"quantity": "reaction energy before anything leaves", "definition": "The energy of the path's end less that of the reactants apart.", "eV": {"r²SCAN+rVV10": -1.31, "HSE06-D3(BJ)": -1.03, "rev-vdW-DF2": -1.07, "RPBE": -0.17, "ωB97M-V on a cluster": -1.3}, "agreement": "The slab's 3 methods with dispersion agree on the sign, and span 0.28 eV, or 21% of r²SCAN+rVV10's value. RPBE, without dispersion, has the same sign as r²SCAN+rVV10.", "zero_point_term_to_add_eV": {"r²SCAN+rVV10": 0.11}}, {"quantity": "desorption energy of what leaves", "definition": "The energy of the products apart less that of the path's end. It includes the surface's relaxation afterwards, and no barrier to it was searched for. In r²SCAN+rVV10 its surface after the step lies 0.21 eV above the lowest product found, so a better way to the gas may need up to that much less.", "eV": {"r²SCAN+rVV10": 0.48, "HSE06-D3(BJ)": 0.43, "rev-vdW-DF2": 0.44, "RPBE": -0.03, "ωB97M-V on a cluster": 0.46}, "agreement": "The slab's 3 methods with dispersion agree on the sign, and span 0.05 eV, or 10% of r²SCAN+rVV10's value.", "zero_point_term_to_add_eV": {"r²SCAN+rVV10": -0.08}}], "rate_constants": {"about": "log₁₀ of rates in s⁻¹ over one saddle at one site, by harmonic transition-state theory. Each takes its method's energies, and r²SCAN+rVV10's quantum vibrations of the atoms that the zero-point terms cover, with those under 50 cm⁻¹ raised to that. The spread is that of the methods with dispersion. It isn't the whole error, since tunnelling, other paths, anharmonic motion and the other atoms' entropy are left out. None is given where a barrier is too low for the theory, or from a molecule that the method binds by under 3kT. They haven't been checked against measurements, and aren't rates of growth or etching.", "tables": [{"of": "From the adsorbed complex over saddle 2. The molecule can desorb instead, so this doesn't rank gases by how readily they react. In ωB97M-V on a cluster another of the path's rises is larger, so there the step can be slower than this.", "rates": [{"celsius": 25, "log10_per_second": {"r²SCAN+rVV10": -10.4, "HSE06-D3(BJ)": -13.8, "rev-vdW-DF2": -10.0, "RPBE": -15.1, "ωB97M-V on a cluster": -11.5}, "spread_in_decades": 3.8}, {"celsius": 250, "log10_per_second": {"r²SCAN+rVV10": -0.2, "HSE06-D3(BJ)": -2.2, "rev-vdW-DF2": 0.0, "RPBE": -2.9, "ωB97M-V on a cluster": -0.9}, "spread_in_decades": 2.2}, {"celsius": 600, "log10_per_second": {"r²SCAN+rVV10": 5.2, "HSE06-D3(BJ)": 4.1, "rev-vdW-DF2": 5.4, "RPBE": 3.6, "ωB97M-V on a cluster": 4.8}, "spread_in_decades": 1.3}]}, {"of": "Backwards from the path's end over saddle 2. The molecule can desorb instead, so this doesn't rank gases by how readily they react. In ωB97M-V on a cluster another of the path's rises is larger, so there the step can be slower than this.", "rates": [{"celsius": 25, "log10_per_second": {"r²SCAN+rVV10": -10.9, "HSE06-D3(BJ)": -11.7, "rev-vdW-DF2": -7.9, "RPBE": null, "ωB97M-V on a cluster": -14.3}, "spread_in_decades": 6.4}, {"celsius": 250, "log10_per_second": {"r²SCAN+rVV10": -0.5, "HSE06-D3(BJ)": -0.9, "rev-vdW-DF2": 1.2, "RPBE": null, "ωB97M-V on a cluster": -2.4}, "spread_in_decades": 3.6}, {"celsius": 600, "log10_per_second": {"r²SCAN+rVV10": 5.1, "HSE06-D3(BJ)": 4.8, "rev-vdW-DF2": 6.1, "RPBE": null, "ωB97M-V on a cluster": 3.9}, "spread_in_decades": 2.2}]}]}, "notes": ["Where two minima follow each other on the path, the saddle between them wasn't located. They can differ in conformation or in bonding."], "states": {"about": "All of these are r²SCAN+rVV10's, unless a key names another method. An atom's number is its place in the cell, and a bonded neighbour is any atom within about 1.3 times the sum of the covalent radii, which at a saddle can be a mere contact. Energies count from the surface before the step, with any arriving gas far away. An imaginary wavenumber is from DFT's curvature along a direction that the optimiser's model gave, so its size is roughly a lower limit. Stiff vibrations are the harmonic ones above 1300 cm⁻¹, of the atoms around the reacting bonds alone. A slab's gap and edges are those of the whole thin slab at its k-points, surface states and underside included, so they aren't the material's own. Those points omit Γ, so they can overstate even the slab's gap, and serve only to compare states. Where a molecule has no bound empty level, its LUMO is a state of its box. The dipole is the whole cell's, and is positive where its positive end is on top. Bader's charges are left out where their basins were doubtful, and on a slab with covalent bonds between like atoms, where their signs can mislead. Hirshfeld's are on another scale, and are usually several times smaller. ", "in_order": [{"state": "the surface before the step", "is": "a minimum", "lengths_Å": {"Si55–Si47": 2.35}, "stiff_vibrations_per_cm": [2059, 2068, 3799], "bonded_neighbours_Å": {"Si47": "Si55 2.35, Ge38 2.39, Ge50 2.40, Ge39 2.41", "Si55": "O82 1.66, Si47 2.35, Si48 2.36, Ge54 2.47"}, "hirshfeld_charges_e": {"Si47": 0.0, "Si55": 0.17}, "gap_eV": {"r²SCAN+rVV10": 1.49, "HSE06-D3(BJ)": 1.89}, "band_edges_from_the_vacuum_eV": {"r²SCAN+rVV10": {"highest_filled": -4.73, "lowest_empty": -3.24}, "HSE06-D3(BJ)": {"highest_filled": -4.99, "lowest_empty": -3.1}}, "dipole_e_Å": 0.22}, {"state": "the first arriving gas", "is": "a molecule of HF", "lengths_Å": {"F85–H86": 0.92}, "stiff_vibrations_per_cm": [4055], "bonded_neighbours_Å": {"F85": "H86 0.92", "H86": "F85 0.92"}, "hirshfeld_charges_e": {"F85": -0.22, "H86": 0.22}, "homo_lumo_gap_eV": {"r²SCAN+rVV10": 9.72, "HSE06-D3(BJ)": 10.73}}, {"state": "the second arriving gas", "is": "a molecule of H₂O", "lengths_Å": {"O87–H88": 0.96}, "stiff_vibrations_per_cm": [1629, 3778, 3882], "bonded_neighbours_Å": {"O87": "H88 0.96, H89 0.96", "H88": "O87 0.96"}, "hirshfeld_charges_e": {"O87": -0.31, "H88": 0.15}, "homo_lumo_gap_eV": {"r²SCAN+rVV10": 7.19, "HSE06-D3(BJ)": 7.95}}, {"state": "the adsorbed complex", "is": "a minimum off the path, the lowest that was found with the gas whole, which may lie at another site", "energy_eV": -1.34, "lengths_Å": {"O87–H86": 1.51, "F85–H86": 0.99, "O87–H88": 0.97, "F85–H74": 1.83, "H89–O76": 1.97}, "stiff_vibrations_per_cm": [1617, 2071, 2123, 2749, 3575, 3690, 3799], "bonded_neighbours_Å": {"H74": "O73 0.97", "O76": "H77 0.96, Si51 1.68", "F85": "H86 0.99", "H86": "F85 0.99", "O87": "H88 0.97, H89 0.97", "H88": "O87 0.97", "H89": "O87 0.97"}, "hirshfeld_charges_e": {"H74": 0.12, "O76": -0.27, "F85": -0.2, "H86": 0.12, "O87": -0.22, "H88": 0.14, "H89": 0.13}, "gap_eV": {"r²SCAN+rVV10": 1.49, "HSE06-D3(BJ)": 1.89}, "dipole_e_Å": -0.03}, {"state": "the path's start", "is": "a minimum", "energy_eV": -1.24, "lengths_Å": {"Si55–F85": 3.77, "O87–H86": 1.45, "Si47–H88": 3.64, "F85–H86": 0.99, "O87–H88": 0.97, "Si55–Si47": 2.37}}, {"state": "saddle 1", "is": "a saddle", "energy_eV": 0.14, "lengths_Å": {"Si55–F85": 1.74, "O87–H86": 0.98, "Si47–H88": 1.77, "F85–H86": 1.77, "O87–H88": 1.53, "Si55–Si47": 2.39}, "angles_deg": {"H86–F85–Si55": 108, "Si47–Si55–F85": 91, "F85–H86–O87": 148, "H88–O87–H86": 101, "O87–H88–Si47": 138, "Si55–Si47–H88": 88}, "imaginary_wavenumber_per_cm": 795, "stiff_vibrations_per_cm": [1607, 1985, 2048, 3344, 3523, 3756], "bonded_neighbours_Å": {"Si47": "H88 1.77, Si55 2.39, Ge38 2.42, Ge39 2.42, Ge50 2.58", "Si55": "O82 1.67, F85 1.74, Si48 2.35, Si47 2.39, Ge54 2.71", "F85": "Si55 1.74", "H86": "O87 0.98", "O87": "H86 0.98, H89 0.99", "H88": "Si47 1.77, Ge50 1.96"}, "hirshfeld_charges_e": {"Si47": 0.03, "Si55": 0.22, "F85": -0.2, "H86": 0.12, "O87": -0.2, "H88": 0.02}, "gap_eV": {"r²SCAN+rVV10": 1.39, "HSE06-D3(BJ)": 1.79}, "dipole_e_Å": 0.2, "other_bonds_since_the_reactants": "Ge50–H88 formed"}, {"state": "intermediate 1", "is": "a minimum", "energy_eV": -0.13, "lengths_Å": {"Si55–F85": 1.7, "O87–H86": 0.97, "Si47–H88": 1.62, "F85–H86": 1.92, "O87–H88": 2.57, "Si55–Si47": 2.36}, "other_bonds_since_the_reactants": "Ge50–H88 formed, and Si47–Ge50 parted"}, {"state": "intermediate 2", "is": "a minimum", "energy_eV": 0.0, "lengths_Å": {"Si55–F85": 1.66, "O87–H86": 0.96, "Si47–H88": 1.64, "F85–H86": 2.0, "O87–H88": 2.45, "Si55–Si47": 2.58}, "other_bonds_since_the_reactants": "Ge50–H88 formed, and Si47–Ge50 parted"}, {"state": "saddle 2", "is": "a saddle", "energy_eV": 0.15, "lengths_Å": {"Si55–F85": 1.63, "O87–H86": 0.96, "Si47–H88": 1.54, "F85–H86": 2.09, "O87–H88": 2.52, "Si55–Si47": 2.96}, "angles_deg": {"H86–F85–Si55": 149, "Si47–Si55–F85": 79, "F85–H86–O87": 137, "H88–O87–H86": 82, "O87–H88–Si47": 106, "Si55–Si47–H88": 71}, "imaginary_wavenumber_per_cm": 297, "stiff_vibrations_per_cm": [1581, 1883, 2058, 2064, 3662, 3747, 3812], "bonded_neighbours_Å": {"Si47": "H88 1.54, Ge38 2.37, Ge39 2.40, Ge50 2.77", "Si55": "F85 1.63, O82 1.70, Si48 2.39, Ge54 2.45", "F85": "Si55 1.63", "H86": "O87 0.96", "O87": "H86 0.96, H89 0.97", "H88": "Si47 1.54, Ge50 1.88"}, "hirshfeld_charges_e": {"Si47": 0.03, "Si55": 0.27, "F85": -0.19, "H86": 0.13, "O87": -0.27, "H88": -0.04}, "gap_eV": {"r²SCAN+rVV10": 1.13, "HSE06-D3(BJ)": 1.47}, "dipole_e_Å": 0.26, "other_bonds_since_the_reactants": "Ge50–H88 formed"}, {"state": "the path's end", "is": "a minimum", "energy_eV": -1.31, "lengths_Å": {"Si55–F85": 1.62, "O87–H86": 0.96, "Si47–H88": 1.48, "F85–H86": 2.07, "O87–H88": 2.89, "Si55–Si47": 3.64}, "stiff_vibrations_per_cm": [1589, 2056, 2073, 2196, 3667, 3713, 3812], "bonded_neighbours_Å": {"Si47": "H88 1.48, Ge38 2.37, Ge39 2.37, Ge50 2.38", "Si55": "F85 1.62, O82 1.67, Ge54 2.42, Si48 2.43", "F85": "Si55 1.62", "H86": "O87 0.96", "O87": "H86 0.96, H89 0.97", "H88": "Si47 1.48"}, "hirshfeld_charges_e": {"Si47": 0.07, "Si55": 0.32, "F85": -0.18, "H86": 0.13, "O87": -0.27, "H88": -0.09}, "gap_eV": {"r²SCAN+rVV10": 1.64, "HSE06-D3(BJ)": 2.05}, "dipole_e_Å": 0.27}, {"state": "the surface after the step", "is": "a minimum", "lengths_Å": {"Si55–F85": 1.61, "Si47–H88": 1.48, "Si55–Si47": 3.63}, "stiff_vibrations_per_cm": [2066, 2076, 2201, 3749], "bonded_neighbours_Å": {"Si47": "H88 1.48, Ge38 2.36, Ge39 2.37, Ge50 2.38", "Si55": "F85 1.61, O82 1.67, Ge54 2.42, Si48 2.43", "F85": "Si55 1.61", "H88": "Si47 1.48"}, "hirshfeld_charges_e": {"Si47": 0.06, "Si55": 0.32, "F85": -0.19, "H88": -0.09}, "gap_eV": {"r²SCAN+rVV10": 1.64, "HSE06-D3(BJ)": 2.05}, "band_edges_from_the_vacuum_eV": {"r²SCAN+rVV10": {"highest_filled": -4.85, "lowest_empty": -3.2}, "HSE06-D3(BJ)": {"highest_filled": -5.12, "lowest_empty": -3.07}}, "dipole_e_Å": 0.14}, {"state": "the leaving gas", "is": "a molecule of H₂O", "lengths_Å": {"O87–H86": 0.96}, "stiff_vibrations_per_cm": [1628, 3780, 3883], "bonded_neighbours_Å": {"H86": "O87 0.96", "O87": "H86 0.96, H89 0.96"}, "hirshfeld_charges_e": {"H86": 0.15, "O87": -0.31}, "homo_lumo_gap_eV": {"r²SCAN+rVV10": 7.19, "HSE06-D3(BJ)": 7.96}}]}, "structures": {"about": "Positions in Å of the reacting groups and the atoms that hold them, with the vacuum along +z. The minima and saddles are r²SCAN+rVV10's. The slab is periodic in its plane, so two bonded atoms may be printed a cell apart.", "the path's start": "Ge38 11.04 8.33 12.39; Ge39 8.35 11.06 12.66; Si47 9.79 9.63 13.97; Si48 12.50 12.35 13.84; Ge50 8.81 7.76 15.10; Ge54 13.36 8.85 15.11; Si55 11.62 10.57 15.15; O82 11.44 10.86 16.75; F85 9.54 12.36 17.74; H86 8.83 11.67 17.73; O87 7.86 10.59 17.69; H88 8.18 9.81 17.22; H89 6.98 10.80 17.30", "saddle 1": "Ge38 11.05 8.27 12.45; Ge39 8.35 11.05 12.63; Si47 9.82 9.68 13.98; Si48 12.55 12.37 13.84; Ge50 8.80 7.61 15.14; Ge54 13.24 9.01 15.17; Si55 11.36 10.95 15.29; O82 11.69 10.76 16.91; F85 10.13 12.14 15.61; H86 8.71 11.32 16.28; O87 8.28 10.48 16.51; H88 8.79 9.56 15.40; H89 7.30 10.64 16.53", "saddle 2": "Ge38 11.06 8.30 12.40; Ge39 8.31 11.06 12.66; Si47 10.01 9.86 13.85; Si48 12.55 12.39 13.92; Ge50 8.83 7.67 15.09; Ge54 13.42 8.75 15.18; Si55 12.16 10.80 15.65; O82 13.31 11.15 16.85; F85 10.85 11.01 16.60; H86 8.77 11.12 16.78; O87 8.01 10.79 16.30; H88 9.75 9.30 15.26; H89 7.22 10.94 16.85", "the path's end": "Ge38 11.04 8.35 12.37; Ge39 8.27 11.07 12.58; Si47 9.62 9.57 13.82; Si48 12.58 12.35 14.00; Ge50 8.80 7.76 15.13; Ge54 13.52 8.70 15.19; Si55 12.41 10.76 15.83; O82 13.54 11.16 17.00; F85 11.06 10.71 16.72; H86 9.00 10.95 16.78; O87 8.24 11.00 16.19; H88 10.56 10.46 14.55; H89 7.45 10.96 16.74"}, "notes_on_the_results": {"doubts": ["By intermediate 1, Si47–Ge50 parted too. The equation doesn't show that, and the energies include it."]}, "run_times": ["search for the step's paths with the learned potential PET-MAD and D3(BJ) (89 atoms): 2,608 s on 16 vCPUs (Intel Xeon).", "starts for a second search with the learned potential PET-MAD and D3(BJ) (89 atoms): 250 s on 8 vCPUs (Intel Xeon).", "searches for saddles and their ends with a learned potential, and not DFT (89 atoms): 53 s on one shared H100.", "single points on a second search's paths with the learned potential PET-MAD and D3(BJ) (89 atoms): 56 s on 4 vCPUs (AMD EPYC).", "search for the lowest product with the learned potential PET-MAD and D3(BJ), 2 runs (86 to 89 atoms): 189 to 201 s each on 16 vCPUs (Intel Xeon).", "first guesses at the step's saddles with the learned potential PET-MAD and D3(BJ) (86 atoms): 292 s on 16 vCPUs (AMD EPYC).", "relaxations with a learned potential, and not DFT (86 atoms): 32 s on one shared H100.", "checks of the proposed structures with the learned potential PET-MAD and D3(BJ) (86 atoms): 23 s on 8 vCPUs (Intel Xeon).", "search for adsorbed complexes with the learned potential PET-MAD and D3(BJ), 2 runs (89 atoms): 481 to 483 s each on 16 vCPUs (AMD EPYC, Intel Xeon).", "single points of a molecule or a capped cluster in HSE06-D3(BJ), ωB97M-V, r²SCAN+rVV10, in a triple-zeta basis, in PySCF, 6 runs (29 to 34 atoms): 383 to 709 s each on 16 vCPUs (AMD EPYC).", "single points of a molecule or a capped cluster in HSE06-D3(BJ), ωB97M-V, r²SCAN+rVV10, in a triple-zeta basis, in PySCF, 3 runs (2 to 3 atoms): 10 to 12 s each on 8 vCPUs (AMD EPYC)."]}